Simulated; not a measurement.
{"formula": "CuF3", "space_group": "P6_322", "property": "lattice thermal conductivity", "of": {"temperature_K": 600}, "method": {"name": "the phonons' Boltzmann equation with three-phonon, four-phonon and isotope scattering but none by spins, and wave-like tunnelling between branches, on forces from r²SCAN", "program": "The DFT code, phono3py 4.13 and FourPhonon 1.3, with our own scripts for the force constants", "known_error": "In our test of r²SCAN near 300 K on 44 crystals that are bonded in three dimensions, it lay typically 13% above single crystals' measured values and 50% above polycrystals', and one in ten was off by a factor of 2. None of those was a metal or a magnet, or held hydrogen."}, "notes": ["The conductivity is a mean over directions, for the perfect lattice as it is at 0 K, whether or not that survives to this temperature.", "The force constants were fitted to the forces in 108 randomly displaced supercells, with Born charges found by perturbation theory with PBEsol+U, on the crystal as relaxed in that, with a U of 7 eV on Cu.", "The forces are those of the antiferromagnetic state that was calculated, at 0 K. Heat that the spins carry is left out, and so is their scattering of phonons. That scattering would lower the lattice's part, above all where the spins are disordered. In our test at 300 K, MnF₂, MnO and MnTe, and NiO and Fe₂O₃ with a U, came out at 0.7 to 1.4 times their measured conductivities, but Cr₂O₃ at 3.4 times.", "The strongest bonds set the cubic forces' share, which says little of a loosely held atom.", "The carriers' medians are weighted by the heat that each mode carries, and that of the free path needn't be the product of the other two. These medians follow whichever modes still carry the heat, so more scattering can raise them.", "Branches are counted from the lowest at each wavevector.", "The phonons' mesh has 1,331 wavevectors, and a listed mode's share of the heat is that of all its equivalent wavevectors together. The modes nearest Γ also stand for the longer waves that the mesh misses, so their shares, and those of the lowest frequencies, depend on the mesh.", "Tunnelling between branches is in the conductivity, and is left out of the shares of the heat and of the medians.", "The heat capacity and the diffusivity too are the vibrations' alone.", "Wavevectors q are in the reciprocal axes of the conventional cell.", "The remaining notes are on the crystal's structure and ground state.", "r²SCAN can choose the wrong magnetic order, or give one to a crystal that really has none."], "caution": "The crystal's structure or ground state is in some doubt; see the notes after the results.", "values": {"conductivity_W_per_m_K": 7.0, "conductivity_by_axis_W_per_m_K": {"a": 5.8, "b": 5.8, "c": 9.6}, "isotopically_pure_conductivity_W_per_m_K": 7.1, "conductivity_in_100_nm_grains_W_per_m_K": 5.5, "conductivity_by_axis_within_one_100_nm_grain_W_per_m_K": {"a": 4.4, "b": 4.4, "c": 7.8}, "frequency_below_which_heat_is_carried_in_100_nm_grains_cm-1": {"50%": 106, "90%": 235}, "percent_of_heat_by_the_lowest_three_branches_in_100_nm_grains": 78, "lattice_thermal_diffusivity_mm2_per_s": 1.9, "isochoric_heat_capacity_MJ_per_m3_K": 3.75, "heat_carriers": {"median_free_path_nm": 16, "median_speed_km_per_s": 3.0, "median_lifetime_ps": 4.9, "percent_of_heat_capacity_that_carries_half_the_heat": 1.8}, "frequency_below_which_heat_is_carried_cm-1": {"50%": 94, "90%": 217}, "percent_of_heat_by_frequency_cm-1": {"0 to 50": 21, "50 to 100": 34, "100 to 150": 27, "150 to 200": 6, "200 to 250": 6, "250 to 300": 2, "over 300": 5}, "percent_of_heat_by_branch": {"1": 30, "2": 24, "3": 28, "4": 3, "5": 1, "6": 2, "7 to 24": 12}, "modes_that_carry_the_most_heat": [{"branch": 3, "at": "q = (1/11, 0, 0)", "equivalent_wavevectors": 6, "frequency_cm-1": 41, "speed_km_per_s": 5.4, "lifetime_ps": 28, "percent_of_heat": 4.9}, {"branch": 1, "at": "q = (1/11, 0, 1/11)", "equivalent_wavevectors": 12, "frequency_cm-1": 31, "speed_km_per_s": 3.0, "lifetime_ps": 35, "percent_of_heat": 3.3}, {"branch": 1, "at": "q = (1/11, 0, 0)", "equivalent_wavevectors": 6, "frequency_cm-1": 23, "speed_km_per_s": 3.0, "lifetime_ps": 57, "percent_of_heat": 3.1}, {"branch": 3, "at": "q = (1/11, 0, 1/11)", "equivalent_wavevectors": 12, "frequency_cm-1": 63, "speed_km_per_s": 5.9, "lifetime_ps": 8.0, "percent_of_heat": 3.0}, {"branch": 3, "at": "q = (0, 0, 1/11)", "equivalent_wavevectors": 2, "frequency_cm-1": 42, "speed_km_per_s": 6.0, "lifetime_ps": 38, "percent_of_heat": 2.7}, {"branch": 2, "at": "q = (1/11, 0, 1/11)", "equivalent_wavevectors": 12, "frequency_cm-1": 36, "speed_km_per_s": 3.6, "lifetime_ps": 13, "percent_of_heat": 1.7}, {"branch": 2, "at": "q = (1/11, 0, 0)", "equivalent_wavevectors": 6, "frequency_cm-1": 30, "speed_km_per_s": 3.9, "lifetime_ps": 18, "percent_of_heat": 1.7}, {"branch": 3, "at": "q = (2/11, 1/11, 1/11)", "equivalent_wavevectors": 24, "frequency_cm-1": 112, "speed_km_per_s": 4.4, "lifetime_ps": 4.9, "percent_of_heat": 1.5}], "heat_capacity_weighted_anharmonic_linewidth_percent_of_frequency": 2.5, "cubic_forces_at_classical_thermal_displacements_percent_of_harmonic": 25, "four_phonon_percent_of_heat_carrying_phonons_scattering": 11, "tunnelling_percent_of_conductivity": 5}, "structure": {"cell": {"a": 4.673, "c": 4.417}, "sites": [["Cu", "2c", "1/3", "2/3", 0.25], ["F", "6g", 0.6551, 0, 0]], "relaxed_in": "r²SCAN", "starting_structure": "a guess, made by putting other elements into another crystal's structure, and relaxing or resizing it with learned potentials"}, "ground_state": {"method": "r²SCAN", "program": "dft", "energy_above_hull_meV_per_atom": 21, "magnetic_order": "antiferromagnetic"}, "notes_on_the_results": {"notes": ["The conductivity would be 13% higher without four-phonon scattering, and unchanged in the relaxation-time approximation.", "Our own correction for the longest sound waves, which phono3py's mesh samples poorly, gives 9% of the conductivity.", "The grains' walls are taken to scatter every phonon. The conductivity in grains includes 0.38 W/(m K) of tunnelling, which was calculated again with the walls' scattering added to the modes' widths. The values by axis within one grain include tunnelling.", "Tunnelling isn't calculated again for the mean values without four-phonon scattering and with one isotope of each element, but is held at 0.38 W/(m K).", "By the fitted force constants, the lowest optical mode at Γ is 176 cm⁻¹, with 94% of its kinetic energy on F; and the lowest mode of the waves that double the cell, at M, is 89 cm⁻¹, moving the atoms mostly perpendicular to c, with 54% of its kinetic energy on Cu and 46% on F. A mode can be low because its atoms are heavy, so these shares needn't show which atom is held most loosely.", "A separate calculation of its harmonic spectrum, by frozen waves, found no imaginary mode at its own wavevectors.", "The remaining notes are on the crystal's structure and ground state.", "The crystal lies 21 meV per atom above another structure of this formula, one from our own calculations in space group R-3c.", "Without a U, the gap in r²SCAN of a compound with moments on an open d shell can be several times too narrow."]}, "run_times": {"this_property": ["Drawing of randomly displaced supercells: 1 s on 4 vCPUs (Intel Xeon).", "r²SCAN single point, 94 runs (spin-polarised): from 6 s (32 atoms, 18 k-points) to 52 s (40 atoms, 45 k-points) on 16 vCPUs, summing to 33 min.", "r²SCAN single point, 18 runs (24 atoms, 24 k-points, spin-polarised): 25 to 36 s each on 4 vCPUs (Intel Xeon), summing to 9.5 min.", "PBEsol+U single point, 2 runs (8 atoms, spin-polarised): 7 s (5×5×5 k-mesh) and 18 s (576 k-points) on 4 vCPUs (Intel Xeon).", "PBEsol+U relaxation (8 atoms, 5×5×5 k-mesh, spin-polarised, 6 steps): 12 s on 4 vCPUs (Intel Xeon).", "PBEsol+U single point with band energies, 3 runs (8 atoms, 576 k-points, spin-polarised): from 22 s (bands at 21 k-points) to 28 s (bands at 117 k-points) on 4 vCPUs (Intel Xeon), summing to 77 s.", "PBEsol+U DFPT permittivity and Born charges with their ground state (8 atoms, 7×7×7 k-mesh, further k-points of its own for the field's response, spin-polarised): 48 s on 16 vCPUs (Intel Xeon).", "phono3py and FourPhonon, phonon Boltzmann transport with three-phonon scattering and randomly sampled four-phonon processes, after a fit of force constants to given forces (8 atoms, 1,331 three-phonon q-points): 2.3 min on 16 vCPUs (Intel Xeon).", "Together these used 10 vCPU-hours."]}}